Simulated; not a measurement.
{"film": "hydrogenated amorphous silicon carbonitride (SiCN:H) with 21% H", "gas": "CO₂", "method": "Plane-wave PAW DFT in VASP 6.6.1, at Γ, in fixed periodic cells with one neutral molecule or atom of the gas. The learned potential PET-MAD-S 1.6, with D3, proposed the sites and paths, and chose the optimiser's steps. Any structure here was then relaxed on r²SCAN+rVV10's own forces, with a cutoff of 400 eV and VASP's standard PAW datasets for most non-metals. Those settings also gave the vibrations, and leave multiple bonds such as N₂'s about 1% too long. Energies are single points at those structures, with more accurate datasets and a cutoff of 600 eV, in r²SCAN+rVV10, rev-vdW-DF2, PBE0-D3(BJ) and r²SCAN. The last lacks long-range dispersion, and any of them may prefer another site or path than the first's. Spin is assumed to be absent. Energies have no zero-point or thermal term, unless they say so.", "cells": "The film is modelled by 5 periodic cells, with no surface, which were chosen from 12 for a low energy and a wide gap. Each was built from chosen groups, with no dangling bond, by Wooten, Winer and Weaire's bond switching on our own rough springs, at a chosen 2.35 g/cm³, so its chemistry is assumed, and a deposited film has more defects. The learned potential PET-MAD-S 1.6 then relaxed each, with or without a brief anneal, and kept whichever of 60 or more local disturbances lowered it, and r²SCAN+rVV10 relaxed it to zero stress. Relaxing them broke a few bonds in four of the five, so their gaps may be those of defects. This case tried 5 of them, with their atoms relaxed again in VASP.", "check_against_measurements": "This case has no verdict of its own. r²SCAN+rVV10's medians, with zero-point energy, were compared with measurements by marks that were set beforehand. For He, Ne, H₂, O₂, Ar and N₂ in plain, melt-quenched amorphous SiO₂ they're 0.07 eV from silica glass's heats of solution on average, and five bind too strongly. That passes the mark of 0.1 eV, but is 64% of their mean size, so it shows little more than that they're small. SiO₂ of ordinary density that was built by bond switching does the same.", "known_errors": "These are in r²SCAN+rVV10, with percentages of the values' mean size. A case's cells scatter by 0.12 eV (33%) on average, as a standard deviation, so a median of five is itself rough. In cells of 22 films, nearly all of light elements, eight k-points, relaxing at the final settings, or single points in a second code (our DFT code) each moved the value by at most 0.006 eV (under 2%) on average, as did eight copies of the cell with one molecule, in the learned potential. A harder search from another seed found a site more than 0.05 eV lower in 1 of 30 cells, by 0.38 eV (57% of that one).", "film_alone": {"atoms_in_a_cell": {"Si": 46, "N": 32, "C": 26, "H": 28}, "density_g_per_cm3": 2.45, "median_gap_at_Γ_eV": {"r²SCAN+rVV10": 1.91, "rev-vdW-DF2": 1.65, "PBE0-D3(BJ)": 3.42, "r²SCAN": 1.92}}, "definitions": "A cell's energy of solution is that of moving one molecule or atom from the vacuum to the lowest site found in that cell, and is negative where it binds. The gas has to stay whole, with no new covalent bond, though it may bind to a metal's ion, and H₂O, NH₃, HF and H₂ to any cation. The potential relaxed it from dozens of starts in each cell, and r²SCAN+rVV10 from the lowest few of those. A real film also has rare sites that cells so small lack, which could hold the first of a gas more tightly. The gas's vibrations are harmonic, with the film held. One whose force constant is negative or under 0.05 eV/Å² is listed as soft, and is raised to that wherever it's used. The film's strain energy is that of its atoms as they stand, with the gas taken away, minus the relaxed film's. Two of the film's atoms count as bonded up to 0.33 Å beyond their covalent radii's sum, but not a metal to a metal, Si or Ge, nor two cations that only share an edge. A bond is listed as broken or made only if their distance also changes by more than 0.5 Å.", "cells_with_a_value": 5, "doubts": ["Some of these results are doubtful; see the notes after them."], "free_gas_in_r²SCAN+rVV10": {"bonds_Å": [1.168, 1.168], "wavenumbers_per_cm": [650, 650, 1350, 2420]}, "median_energy_of_solution_eV": {"r²SCAN+rVV10": -0.44, "rev-vdW-DF2": -0.35, "PBE0-D3(BJ)": -0.41, "r²SCAN": -0.07}, "methods_with_dispersion_agree": {"on_the_sign": true, "spread_eV": 0.09, "as_a_percent_of_r²SCAN+rVV10's": 20}, "r²SCAN+rVV10's_median_with_the_gas's_zero-point_energy_eV": -0.42, "by_cell": {"cell 1": {"energy_above_the_free_gas_eV": {"r²SCAN+rVV10": 0.43, "rev-vdW-DF2": 0.59, "PBE0-D3(BJ)": 0.45, "r²SCAN": 0.86}, "r²SCAN+rVV10": {"zero-point_energy_above_the_free_gas's_eV": 0.04, "gas's_wavenumbers_per_cm": [70, 120, 140, 160, 310, 560, 610, 1360, 2410], "gas's_bonds_Å": [1.163, 1.171], "nearest_contacts_Å": "O···H 1.94, O···H 2.35, O···H 2.39, C···H 2.40, O···H 2.47, C···H 2.54", "gas's_Bader_charge": -0.08, "from_its_centre_to_the_untouched_film's_nearest_atom_Å": 1.59, "film's_largest_move_Å": "H 1.04", "film's_strain_energy_eV": 0.45, "film's_bonds_changed": "none", "gas's_atoms_from_its_centre_Å": "C -0.01 0.00 0.00; O 0.23 -0.21 1.12; O -0.23 0.21 -1.13", "film's_atoms_within_4_Å_of_that_centre": "H -2.32 0.43 0.46; H 2.15 -0.50 0.97; H 1.07 2.27 0.38; N 0.16 2.63 0.68; N -2.36 0.05 1.40; H 1.99 0.04 -2.00; H -2.68 -0.77 -0.85; C 2.65 -1.43 0.78; N -1.27 -2.85 -0.14; H -1.71 -1.10 -2.40; H 2.18 1.86 -1.89; Si 2.69 -2.04 -0.93; H -0.30 0.68 3.46; H -2.73 0.61 -2.25; H 1.37 -0.96 3.19; C 2.74 -0.73 -2.21; H 2.88 2.04 0.82; Si -2.88 -2.18 -0.51; Si -2.60 -1.46 2.10; C 1.23 -2.99 -1.70; Si 0.01 2.80 2.44; N -1.25 -2.40 2.62; Si -0.67 3.70 -0.42; N -1.53 -1.75 -3.17; Si -2.58 0.89 2.85; C -0.95 1.56 3.50; Si -1.04 -3.59 1.40"}}, "cell 2": {"energy_above_the_free_gas_eV": {"r²SCAN+rVV10": -0.33, "rev-vdW-DF2": -0.21, "PBE0-D3(BJ)": -0.31, "r²SCAN": 0.05}, "r²SCAN+rVV10": {"zero-point_energy_above_the_free_gas's_eV": 0.03, "gas's_wavenumbers_per_cm": [70, 80, 100, 140, 150, 590, 620, 1350, 2400], "gas's_bonds_Å": [1.167, 1.171], "nearest_contacts_Å": "O···H 2.18, C···H 2.26, C···H 2.36, C···H 2.53, O···H 2.58, O···H 2.94", "gas's_Bader_charge": -0.06, "from_its_centre_to_the_untouched_film's_nearest_atom_Å": 2.15, "film's_largest_move_Å": "H 0.12", "film's_strain_energy_eV": 0.04, "film's_bonds_changed": "none", "gas's_atoms_from_its_centre_Å": "C -0.01 0.01 0.01; O 0.27 -0.30 1.10; O -0.26 0.30 -1.10", "film's_atoms_within_4_Å_of_that_centre": "H 2.10 -0.42 -0.66; H -1.17 2.00 0.54; H -0.25 -2.33 -0.92; H -2.24 0.01 -1.97; C 3.12 -0.75 -0.41; H 1.13 3.07 -0.15; H -2.21 0.61 2.39; H -0.31 -0.23 -3.63; Si -0.96 3.45 0.74; C -1.62 0.61 3.32; Si 0.08 -3.73 -0.51; H 0.97 -1.91 -3.09; N -1.79 -2.29 2.48; H 0.15 3.62 -1.48; Si 3.69 -0.20 1.30; C 0.44 3.88 -0.45; N 3.02 1.17 2.28; N -2.75 0.02 -2.86; Si -1.06 -1.18 3.66"}}, "cell 3": {"energy_above_the_free_gas_eV": {"r²SCAN+rVV10": -0.46, "rev-vdW-DF2": -0.38, "PBE0-D3(BJ)": -0.41, "r²SCAN": -0.1}, "r²SCAN+rVV10": {"zero-point_energy_above_the_free_gas's_eV": 0.02, "gas's_wavenumbers_per_cm": [50, 70, 90, 100, 140, 610, 630, 1350, 2400], "gas's_bonds_Å": [1.168, 1.171], "nearest_contacts_Å": "C···H 2.52, O···H 2.62, O···H 2.66, C···H 2.72, O···H 2.85, C···H 2.87", "gas's_Bader_charge": -0.05, "from_its_centre_to_the_untouched_film's_nearest_atom_Å": 2.44, "film's_largest_move_Å": "H 0.08", "film's_strain_energy_eV": 0.01, "film's_bonds_changed": "none", "gas's_atoms_from_its_centre_Å": "C 0.00 0.01 -0.01; O 0.19 0.67 0.94; O -0.19 -0.68 -0.93", "film's_atoms_within_4_Å_of_that_centre": "H -2.48 -0.38 0.12; H 1.80 -1.79 0.97; H 2.46 1.10 -1.02; H 0.45 -2.84 0.41; N -1.30 2.14 -1.66; C 1.32 -2.77 1.07; C -3.27 0.38 0.11; H -0.82 -1.49 2.83; H -0.49 3.23 0.69; Si -2.85 1.71 -1.08; H 2.66 0.72 2.36; H 1.10 3.54 -0.02; H -3.51 0.65 1.14; H -1.96 -3.09 -0.83; Si 3.31 0.23 -1.88; N 3.05 -1.46 -1.79; H -2.48 2.60 1.42; C 0.05 3.87 -0.01"}}, "cell 4": {"energy_above_the_free_gas_eV": {"r²SCAN+rVV10": -0.45, "rev-vdW-DF2": -0.37, "PBE0-D3(BJ)": -0.41, "r²SCAN": -0.07}, "r²SCAN+rVV10": {"zero-point_energy_above_the_free_gas's_eV": 0.02, "gas's_wavenumbers_per_cm": [60, 80, 90, 100, 130, 620, 630, 1350, 2400], "gas's_bonds_Å": [1.167, 1.171], "nearest_contacts_Å": "O···H 2.27, O···H 2.29, O···H 2.45, C···H 2.49, C···H 2.57, O···H 2.64", "gas's_Bader_charge": -0.04, "from_its_centre_to_the_untouched_film's_nearest_atom_Å": 2.24, "film's_largest_move_Å": "N 0.58", "film's_strain_energy_eV": 0.05, "film's_bonds_changed": {"made": {"Si–N": 1}}, "gas's_atoms_from_its_centre_Å": "C -0.01 0.00 0.00; O -0.65 -0.81 -0.54; O 0.65 0.80 0.54", "film's_atoms_within_4_Å_of_that_centre": "H 2.04 -1.26 0.61; H -2.32 0.85 0.74; H -0.36 1.78 2.32; H 0.13 0.61 -2.89; H -0.23 -2.93 0.61; N 2.35 -2.15 0.22; H 2.02 -0.67 -2.40; H -0.66 3.17 -0.25; H -2.37 -2.25 -0.06; H 0.77 -3.07 -1.38; C -3.01 1.65 0.47; N -2.31 1.02 -2.51; H 2.55 -0.54 2.50; H 2.93 2.14 0.58; N -0.91 1.88 3.18; C 0.24 -3.54 1.37; H 0.87 -2.35 -2.98; N 0.18 -1.54 3.63; Si -0.90 1.43 -3.60"}}, "cell 5": {"energy_above_the_free_gas_eV": {"r²SCAN+rVV10": -0.44, "rev-vdW-DF2": -0.35, "PBE0-D3(BJ)": -0.42, "r²SCAN": -0.09}, "r²SCAN+rVV10": {"zero-point_energy_above_the_free_gas's_eV": 0.03, "gas's_wavenumbers_per_cm": [40, 80, 90, 130, 150, 620, 620, 1350, 2400], "gas's_bonds_Å": [1.166, 1.172], "nearest_contacts_Å": "O···H 2.24, O···H 2.30, O···H 2.43, O···H 2.47, C···H 2.50, O···H 2.89", "gas's_Bader_charge": -0.04, "from_its_centre_to_the_untouched_film's_nearest_atom_Å": 2.38, "film's_largest_move_Å": "H 0.14", "film's_strain_energy_eV": 0.03, "film's_bonds_changed": "none", "gas's_atoms_from_its_centre_Å": "C 0.01 0.01 -0.01; O 1.11 -0.36 0.00; O -1.12 0.35 0.01", "film's_atoms_within_4_Å_of_that_centre": "H -0.35 -2.06 1.34; H -1.52 0.35 2.27; H 1.11 -1.08 -2.36; H -1.17 2.76 -0.27; H 2.85 0.02 1.35; H -2.10 -2.08 1.22; C -1.21 -2.73 1.18; N -0.41 0.81 -3.12; N 1.67 2.46 -1.73; N 1.11 1.77 2.85; N -1.32 0.28 3.27; C -0.99 3.17 -1.27; H -1.60 -2.21 -2.32; Si -1.62 1.96 -2.54; Si -1.10 -3.60 -0.47; Si 1.12 1.75 -3.18; Si 0.38 0.45 3.79; C -0.85 -3.02 -2.24; Si 0.62 -2.19 -3.18"}}}, "notes_on_the_results": {"doubts": ["The gas broke up or bonded to the film in 190 of the learned potential's 720 relaxations to a site. Those runs are left out. Many starts force it into tight places, so that share isn't a likelihood. Such a reaction could hold it more tightly, or carry it through in another form.", "At cell 4's lowest site, the film has settled 0.03 eV below its first form, even with the gas taken out, so that energy counts from the settled film."]}, "run_times": ["r²SCAN+rVV10 relaxation and vibrations of the free gas, in VASP (3 atoms): 608 s on 16 vCPUs (Intel Xeon).", "single points in r²SCAN+rVV10, then rev-vdW-DF2, then r²SCAN, then PBE0-D3(BJ), in VASP, 14 runs (3 to 135 atoms): 222 to 1,603 s each on 16 vCPUs (AMD EPYC, Intel Xeon).", "r²SCAN+rVV10 relaxation of the film alone, in VASP, 6 runs (132 atoms): 229 to 448 s each on 16 vCPUs (AMD EPYC).", "the search for sites and paths with the learned potential PET-MAD-S 1.6, 5 runs (135 atoms): 1,537 to 3,856 s each on 16 vCPUs (AMD EPYC).", "r²SCAN+rVV10 relaxation of the gas at a site, in VASP, 13 runs (135 atoms): 174 to 674 s each on 16 vCPUs (AMD EPYC, Intel Xeon).", "r²SCAN+rVV10 search for the saddle at a top, in VASP, 9 runs (135 atoms): 709 to 1,337 s each on 16 vCPUs (AMD EPYC, Intel Xeon).", "r²SCAN+rVV10 relaxations from both sides of the highest top, in VASP, 2 runs (135 atoms): 1,007 to 2,724 s each on 16 vCPUs (AMD EPYC, Intel Xeon).", "single points in r²SCAN+rVV10, in VASP, 7 runs (132 atoms): 221 to 338 s each on 16 vCPUs (AMD EPYC, Intel Xeon).", "r²SCAN+rVV10 vibrations of the gas in the held film, in VASP, 7 runs (135 atoms): 885 to 1,302 s each on 16 vCPUs (AMD EPYC, Intel Xeon)."]}